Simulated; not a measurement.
{"formula": "Zn2AlO2N", "space_group": "Cmc2_1", "property": "relaxed structure and formation energy", "method": {"name": "r²SCAN", "program": "dft", "known_error": "On oxides and halides in our tests, it missed measured formation enthalpies by 0.07 eV per atom and volumes by 1% on average. Its competing phases and elements may have used any of our builds. Put on one zero, their energies agreed within 0.13 meV per atom in nine of ten, but about one magnetic run in fifty ended in another state."}, "notes": ["A learned potential took the relaxation's first steps, and DFT finished it. No distortion of lower symmetry was looked for, except any that an order of spins or orbitals brings, so the crystal may be unstable against one.", "The hull is built from a list of measured and predicted phases of these elements, in the same method. Most of those were relaxed by a learned potential and then loosely by DFT, which in a few left the potential's cell as it was.", "The formation energy is relative to hcp Zn, fcc Al, O₂ molecules and N₂ molecules.", "Our list of phases has no other structure of this formula, so none was compared.", "The gap of an oxide of Zn, Cd, In or tetravalent Sn in r²SCAN is often half the real one."], "values": {"formation_energy_eV_per_atom": -1.692, "energy_above_hull_meV_per_atom": 10, "cohesive_energy_eV_per_atom": 4.53, "band_gap_eV": 2.3, "gap_is_direct": true, "least_direct_gap_eV": 2.3, "density_g_per_cm3": 5.0, "volume_Å3_per_atom": 11.27, "magnetic_order": "none", "dimensions_of_bonding": 3, "is_polar": true, "nearest_neighbours_Å": {"Al–O": 1.81, "Al–N": 1.84, "Zn–N": 1.95}, "neighbours": {"Zn": "1 N at 1.95 Å and 3 O (1 at 2.01, 1 at 2.02 and 1 at 2.04 Å) [ZnNO₃ tetrahedron, angles 106 to 112°]", "Al": "2 O at 1.81 Å and 2 N at 1.84 Å [AlO₂N₂ tetrahedron]", "O": "1 Al at 1.81 Å and 3 Zn (1 at 2.01, 1 at 2.02 and 1 at 2.04 Å)", "N": "2 Al at 1.84 Å and 2 Zn at 1.95 Å"}, "shortest_distances_of_other_pairs_Å": {"Zn–Zn": 3.02, "Zn–Al": 3.07, "Al–Al": 3.13}, "lowest_mixture_of_other_formulas": [{"formula": "ZnAl2O4", "space_group": "Fd-3m", "share_of_atoms": 0.583, "formation_energy_eV_per_atom": -2.897, "structure_is_from": "the Materials Project"}, {"formula": "Zn3N2", "space_group": "Ia-3", "share_of_atoms": 0.417, "formation_energy_eV_per_atom": -0.029, "structure_is_from": "the Materials Project"}], "energy_above_that_mixture_meV_per_atom": 10}, "structure": {"cell": {"a": 9.463, "b": 5.531, "c": 5.169}, "sites": [["Zn", "8b", 0.1594, 0.1751, 0], ["Al", "4a", 0, 0.3406, 0.4963], ["O", "8b", 0.1551, 0.1761, 0.6045], ["N", "4a", 0, 0.3548, 0.1405]], "relaxed_in": "r²SCAN", "before_relaxation": {"source": "a calculated one from the Alexandria database", "space_group": "Cmc2_1", "cell": {"a": 9.604, "b": 5.601, "c": 5.232}, "sites": [["Zn", "8b", 0.1588, 0.1772, 0], ["Al", "4a", 0, 0.3403, 0.4956], ["O", "8b", 0.1543, 0.1764, 0.6031], ["N", "4a", 0, 0.3569, 0.1406]]}}, "notes_on_the_results": {"notes": ["Through its 3 O and 1 N, Zn shares corners with 7 Zn (Zn–N/O–Zn 102 to 108°) and 5 Al. Through its 2 O and 2 N, Al shares corners with 10 Zn and 2 Al (Al–N–Al 116°).", "No moments survive from a start with parallel spins.", "The band gap is direct, at Γ."]}, "run_times": {"relaxation_and_ground_state": ["The learned potential PET-MAD, first guess at the structure, which DFT may not use (12 atoms): 17 s on 4 vCPUs (AMD EPYC).", "r²SCAN single point, 2 runs (12 atoms): 9 s (72 k-points, spin-polarised) and 12 s (288 k-points) on 4 vCPUs.", "r²SCAN relaxation (12 atoms, 72 k-points, 5 steps): 11 s on 4 vCPUs (AMD EPYC).", "r²SCAN single point with band energies, 3 runs (12 atoms, 72 k-points): from 7 s (bands at 5 k-points) to 13 s (bands at 92 k-points) on 4 vCPUs, summing to 27 s.", "Together these used 5.1 vCPU-minutes."]}}